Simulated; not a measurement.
{"formula": "Fr2Pa2S5", "space_group": "Cmce", "property": "electric field gradients and quadrupole couplings", "method": {"name": "r²SCAN+rVV10", "program": "dft", "known_error": "In our tests on 74 crystals, none a known magnet or with a U, 83 quadrupole couplings lay typically 10% from the measured ones, but small ones can be far off, and in four salts with nearly degenerate d orbitals Fe's Mössbauer splittings were mostly 1.6 to 3 times too large."}, "notes": ["The gradients are for atoms at rest. Vzz is the tensor's principal value of largest size. A coupling is the size of eQVzz/h, for the isotope's tabulated quadrupole moment Q (Stone, IAEA, INDC(NDS)-0833, 2021). A site's number counts its element's sites in the structure's order.", "Spin–orbit coupling is left out, which can move the gradients at and beside Pa. In our tests it moved some heavy elements' by next to nothing, and Bi's in Bi₂Se₃ by over half.", "We haven't compared a gradient at Fr with measurement, so the known error doesn't cover it.", "The gradients are those of the magnetic state, whose order, uneven filling of the orbitals or slight distortion can give a site a gradient or an asymmetry that the structure's symmetry forbids. Where it makes a site's atoms differ, the largest is given. An NQR line leaves out the hyperfine field of that order, which would split it.", "The remaining notes are on the crystal's structure and ground state.", "Nearly all the compounds of Fr from which the hull is built are copies of like elements' compounds, so a missing competing phase is likelier than usual.", "Few compounds of Pa have been made, so a missing competing phase is likelier than usual.", "A partly filled 5f shell has several states in r²SCAN, and a calculation can end in one that is up to 0.1 eV per atom above the lowest, with another gap and another ranking of the magnetic orders.", "r²SCAN puts the filled 5f levels of protactinium too high and the empty ones too low, so the real gap may be much wider than r²SCAN's.", "The ground state's two gaps alone don't show whether spin–orbit coupling has inverted the bands.", "r²SCAN+rVV10 can choose the wrong magnetic order, or give one to a crystal that really has none."], "caution": "The crystal's structure or ground state is in some doubt; see the notes after the results.", "values": {"sites": {"Fr": {"Vzz_1e21_V_per_m2": -25.0, "asymmetry": 0.38}, "Pa": {"Vzz_1e21_V_per_m2": null}, "S1": {"Vzz_1e21_V_per_m2": -4.81, "asymmetry": 0.01, "Vzz_axis": "along a", "isotope": "33S", "quadrupole_coupling_size_MHz": 8.07, "highest_NQR_line_MHz": 4.04}, "S2": {"Vzz_1e21_V_per_m2": 2.84, "asymmetry": 0.77, "Vzz_axis": "at 90° to its shortest bond (to Pa)", "isotope": "33S", "quadrupole_coupling_size_MHz": 4.77, "highest_NQR_line_MHz": 2.61}}}, "structure": {"cell": {"a": 17.151, "b": 7.669, "c": 7.675}, "sites": [["Fr", "8d", 0.2094, 0, 0], ["Pa", "8f", 0, 0.1603, 0.3397], ["S", "4a", 0, 0, 0], ["S", "16g", 0.1003, 0.1448, 0.6446]], "relaxed_in": "r²SCAN+rVV10", "starting_structure": "a guess, made by putting other elements into another crystal's structure, with its cell estimated from like compounds, by learned potentials and a fit to DFT's volumes"}, "ground_state": {"method": "r²SCAN+rVV10", "program": "dft", "energy_above_hull_meV_per_atom": 0, "magnetic_order": "ferromagnetic", "kind_of_order_is_decided_in_this_method": false}, "notes_on_the_results": {"notes": ["In 10²¹ V/m², Vzz comes out as −26.0 (asymmetry 0.16) at Pa. That isn't given as a value, since the f shell may be partly filled, and this calculation can't be relied on for which of its orbitals are filled.", "By Löwdin's projections, S1's p orbital along the axis of Vzz holds 1.66 electrons, and the two across it 1.47 each on average; S2's p orbital along the axis of Vzz holds 1.54 electrons, and the two across it 1.58 each on average. These counts move charge from anions to cations, so they compare only between sites with like neighbours, and to about 0.03 electron. In our tests an imbalance of under 0.2 electron followed the gradient poorly.", "The remaining notes are on the crystal's structure and ground state.", "The ground state's moments on protactinium are the spins alone, without the orbital moments that spin–orbit coupling brings. The real moments on protactinium, and their order, may be quite different, or they may vanish.", "The magnetic order is undecided, since the lowest states are too close to rank with confidence."]}, "run_times": {"this_property": ["r²SCAN+rVV10 single point with electric field gradients (18 atoms, 144 k-points, spin-polarised): 62 s on 16 vCPUs (AMD EPYC).", "r²SCAN+rVV10 single point (18 atoms, 144 k-points, spin-polarised): 1.9 min on 16 vCPUs (Intel Xeon).", "Together these used 47 vCPU-minutes."]}}